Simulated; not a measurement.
{"formula": "Cs2PdNp3O12", "space_group": "R-3m", "property": "relaxed structure and formation energy", "method": {"name": "r²SCAN", "program": "dft", "known_error": "On compounds of Pa to Cm in our tests, with or without rVV10, it missed over 50 measured formation enthalpies by 0.07 to 0.08 eV per atom and 147 volumes by 2.2% on average."}, "notes": ["A learned potential took the relaxation's first steps, and DFT finished it. No distortion of lower symmetry was looked for, except any that an order of spins or orbitals brings, so the crystal may be unstable against one.", "The values with spin–orbit coupling rest on a further run, with no atom moved and the spins started along c. All the others leave it out. With Pa to Cm we haven't tested the coupling's effect on the formation energy against measurement, and it can differ much between functionals and between programs.", "The hull is built from a list of measured and predicted phases of these elements, in the same method. Most of those were relaxed by a learned potential and then loosely by DFT, which in a few left the potential's cell as it was.", "In our tests the cohesive energies of 22 transition metals missed by 0.4 eV per atom on average, and a compound carries its elements' errors in proportion.", "In our tests the cohesive energies of Th to Cm missed by up to 1 eV per atom.", "A label such as O1 counts that element's sites, in the structure's order.", "The formation energy is relative to bcc Cs, fcc Pd (ferromagnetic in r²SCAN, unlike the real metal; the moments lower that metal by about 10 meV per Pd atom), α-Np and O₂ molecules.", "Our list of phases has no other structure of this formula, so none was compared.", "A partly filled 5f shell has several states in r²SCAN, and a calculation can end in one that is up to 0.1 eV per atom above the lowest, with another gap and another ranking of the magnetic orders.", "The moments on neptunium are the spins alone, without the orbital moment, which opposes the spin and is usually as large or larger. The real moments on neptunium, and their order, may be quite different, or they may vanish.", "Neptunium has no stable isotope, so this crystal is radioactive.", "Its gap is called direct or indirect in the zone of the magnetic cell, which is twice as large as the crystal's primitive cell and folds its bands. r²SCAN puts the filled 5f levels of neptunium too high and the empty ones too low, so the real gap may be much wider than r²SCAN's, as it was by 1.5 to 2 eV in our tests of three dioxides.", "With spin–orbit coupling a gap in r²SCAN is usually too narrow, so it needn't be nearer the real one than the gap without.", "r²SCAN can choose the wrong magnetic order, or give one to a crystal that really has none."], "caution": "Some of these results are doubtful; see the notes after them.", "values": {"formation_energy_eV_per_atom": -2.486, "energy_above_hull_meV_per_atom": 0, "cohesive_energy_eV_per_atom": 5.41, "band_gap_eV": 1.22, "gap_is_direct": true, "least_direct_gap_eV": 1.22, "density_g_per_cm3": 6.76, "volume_Å3_per_atom": 17.4, "magnetic_order": "antiferromagnetic", "kind_of_order_is_decided_in_this_method": false, "net_moment_μB_per_formula_unit": 0.0, "formation_energy_with_spin_orbit_eV_per_atom": -2.537, "band_gap_with_spin_orbit_eV": 1.11, "dimensions_of_bonding": 3, "is_polar": false, "nearest_neighbours_Å": {"Np–O": 1.98, "Pd–O": 1.98, "Cs–O": 3.31}, "neighbours": {"Cs": "9 O (3 at 3.31, 3 at 3.36 and 3 at 3.59 Å) [9 more O at 3.94 to 3.97 Å]", "Pd": "6 O at 1.98 Å [PdO₆ octahedron]", "Np": "6 O (2 at 1.98 and 4 at 2.10 Å) [NpO₆ octahedron]", "O1": "2 Np at 2.10 Å (137° apart) and 2 Cs at 3.31 and 3.59 Å", "O2": "1 Np at 1.98 Å, 1 Pd at 1.98 Å and 1 Cs at 3.36 Å"}, "shortest_distances_of_other_pairs_Å": {"Pd–Np": 3.73, "Np–Np": 3.9}, "lowest_mixture_of_other_formulas": [{"formula": "CsNpO4", "space_group": "P2_1/c", "share_of_atoms": 0.667, "formation_energy_eV_per_atom": -2.639, "structure_is_by_analogy": true}, {"formula": "NpO3", "space_group": "I4/mcm", "share_of_atoms": 0.222, "formation_energy_eV_per_atom": -2.971, "structure_is_by_analogy": true}, {"formula": "PdO", "space_group": "P4_2/mmc", "share_of_atoms": 0.111, "formation_energy_eV_per_atom": -0.586, "structure_is_from": "the Materials Project"}], "energy_above_that_mixture_meV_per_atom": -1}, "structure": {"cell": {"a": 7.802, "c": 17.824}, "sites": [["Cs", "6c", 0, 0, 0.3718], ["Pd", "3a", 0, 0, 0], ["Np", "9d", 0.5, 0, 0.5], ["O", "18h", 0.1271, 0.8729, 0.1946], ["O", "18h", 0.122, 0.878, 0.9389]], "relaxed_in": "r²SCAN", "before_relaxation": {"source": "a calculated one from the Alexandria database", "space_group": "R-3m", "cell": {"a": 7.937, "c": 18.197}, "sites": [["Cs", "6c", 0, 0, 0.3753], ["Pd", "3a", 0, 0, 0], ["Np", "9d", 0.5, 0, 0.5], ["O", "18h", 0.1277, 0.8723, 0.1892], ["O", "18h", 0.1298, 0.8702, 0.9352]]}}, "notes_on_the_results": {"notes": ["Through its 6 O, Pd shares corners with 6 Np. Through its 6 O, Np shares corners with 2 Pd and 4 Np (Np–O–Np 137°). That count leaves out Cs.", "The magnetic order is undecided, since the lowest states are too close to rank with confidence.", "The gap depends on the order: in r²SCAN and on the same k-points, another state, with a net moment of 1.0 μB per formula unit, has a gap that is 0.14 eV narrower.", "Its band edges weren't searched for again with spin–orbit coupling, so its gap with that may be too wide."]}, "run_times": {"relaxation_and_ground_state": ["The learned potential PET-OMat, first guess at the structure, which DFT may not use (18 atoms): 19 s on 4 vCPUs (AMD EPYC).", "r²SCAN single point, 6 runs (18 atoms): from 22 s (3×3×3 k-mesh, light settings) to 85 s (4×4×4 k-mesh, spin-polarised, light settings) on 4 vCPUs (Intel Xeon), summing to 4.9 min.", "r²SCAN single point, 14 runs (spin-polarised): from 11 s (36 atoms, 25 k-points, light settings) to 2.5 min (36 atoms, 98 k-points) on 16 vCPUs, summing to 14 min.", "r²SCAN relaxation (18 atoms, 3×3×3 k-mesh, spin-polarised, 5 steps): 40 s on 16 vCPUs (Intel Xeon).", "r²SCAN single point with band energies, 3 runs (36 atoms, spin-polarised): from 60 s (16 k-points, bands at 11 k-points) to 3.6 min (98 k-points, bands at 55 k-points) on 16 vCPUs (Intel Xeon), summing to 7.3 min.", "r²SCAN+SOC single point with band energies (36 atoms, 16 k-points, bands at 11 k-points): 8.5 min on 16 vCPUs (Intel Xeon).", "Together these used 8.6 vCPU-hours."]}}